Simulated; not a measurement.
{"material": "amorphous In₆₄Zn₂₃W₁₃ oxide", "nominal_atomic_percent": {"In": 24.81, "O": 61.24, "W": 5.04, "Zn": 8.91}, "how_its_cells_were_made": "The learned potential PET-MAD-S 1.6 cooled 6 melts of about 100 atoms (starting temperature 2900 to 3600 K) at 65 to 78 K/ps, with its pressure corrected to DFT's, to 45% of their starting temperature, and then to 300 K in a few ps. VASP, in r²SCAN+rVV10 without spin, then relaxed each glass's atoms and volume at 0 K. Springs kept the hot anions from pairing. So fast a quench leaves more disorder than a real glass has, and the composition may really crystallise or unmix.", "cell": "Number 5 of 6. One cell's values scatter about the glass's.", "atoms_in_the_cell": {"In": 24, "O": 60, "W": 5, "Zn": 9}, "structure": {"method": "A learned potential's quench, last relaxed in r²SCAN+rVV10 by our DFT code.", "cubic_cell_side_angstrom": 10.862, "positions_angstrom": {"In": [[4.65, 9.05, 5.81], [1.83, 4.53, 2.32], [2.68, 7.88, 8.25], [0.43, 1.85, 3.35], [2.81, 2.86, 5.73], [1.41, 8.12, 4.79], [0.02, 6.17, 9.38], [10.55, 7.49, 1.54], [10.07, 5.33, 3.99], [0.2, 2.63, 10.09], [8.76, 0.78, 8.43], [4.49, 5.89, 6.02], [9.57, 2.83, 6.16], [4.99, 3.12, 2.87], [9.38, 10.65, 4.93], [5.1, 6.18, 2.22], [8.93, 0.05, 1.11], [6.1, 1.24, 5.66], [8.28, 5.73, 7.23], [2.59, 1.33, 0.9], [0.38, 9.71, 9.96], [7.41, 8.05, 0.6], [3.35, 0.59, 8.48], [6.02, 0.78, 0.34]], "O": [[10.14, 10.08, 8.13], [7.7, 1.74, 1.05], [5.11, 0.07, 7.2], [3.05, 9.25, 4.12], [4.31, 10.13, 2.09], [3.81, 4.59, 1.86], [10.01, 2.39, 8.21], [6.98, 4.2, 1.81], [4.55, 1.89, 1.27], [1.97, 9.81, 8.43], [9.56, 0.65, 3.0], [8.19, 1.07, 6.22], [0.81, 7.09, 7.6], [2.15, 9.92, 0.48], [6.71, 2.47, 3.99], [4.85, 10.74, 9.75], [10.85, 1.26, 5.44], [8.75, 6.33, 0.63], [4.57, 3.59, 9.2], [1.99, 0.46, 2.73], [1.05, 4.45, 9.5], [5.9, 5.56, 7.6], [6.57, 7.63, 2.71], [10.11, 4.88, 6.24], [5.16, 2.96, 6.66], [7.4, 10.65, 9.65], [6.95, 9.98, 1.32], [3.47, 7.56, 1.76], [6.15, 6.21, 0.38], [2.19, 1.74, 9.79], [2.84, 4.65, 6.81], [5.99, 7.45, 5.26], [3.5, 6.34, 9.27], [1.06, 8.61, 2.7], [9.4, 8.97, 0.58], [4.72, 8.56, 7.91], [1.64, 3.41, 4.1], [4.16, 2.0, 4.44], [9.31, 3.79, 0.15], [7.61, 3.85, 6.7], [5.44, 10.46, 4.54], [9.6, 3.28, 3.88], [0.02, 9.34, 5.7], [7.33, 9.57, 7.26], [5.08, 4.97, 4.21], [10.32, 0.67, 10.52], [1.05, 2.75, 1.36], [7.89, 9.37, 4.25], [9.33, 7.38, 3.35], [0.11, 5.52, 2.03], [6.89, 2.12, 8.68], [6.46, 8.19, 9.59], [3.16, 7.53, 6.11], [1.1, 6.14, 4.55], [7.9, 5.63, 4.34], [8.61, 7.49, 6.05], [7.23, 4.59, 9.49], [0.76, 7.7, 10.53], [2.38, 1.15, 6.75], [9.11, 6.89, 8.66]], "W": [[6.15, 9.71, 8.54], [7.74, 7.53, 4.41], [7.86, 4.77, 0.34], [6.02, 3.57, 8.16], [2.76, 9.17, 2.04]], "Zn": [[8.24, 2.45, 2.76], [0.79, 0.0, 6.88], [2.87, 4.55, 8.95], [5.37, 6.54, 9.44], [6.82, 4.18, 4.89], [9.96, 8.3, 7.31], [6.12, 9.66, 2.97], [1.1, 5.52, 6.41], [3.57, 0.31, 3.88]]}}, "density": {"method": "The volume that VASP's r²SCAN+rVV10 gave after the learned potential's quench.", "known_error": "It was 4% from the measured density (root mean square) in 45 oxide glasses and dense films.", "g_per_cm3": 6.77}, "thermal_conductivity": {"method": "Calculated by the harmonic theory of Allen and Feldman, in r²SCAN+rVV10 without spin, by our plane-wave PAW DFT code. That relaxed the cell's atoms again at its volume, to 0.003 eV/Å, and found its force constants by perturbation theory, at 500 eV and Γ. They were interpolated to 4×4×4 wavevectors, with the long-ranged forces of the Born charges. A mode's diffusivity sums its couplings to the others by the heat flux, and we gave that sum's delta function a Gaussian's standard deviation of 1 meV, which is four spacings of the lower half of the modes. The modes have Bose–Einstein statistics, and the structure is frozen at every temperature. Anharmonicity, the long free paths of sound waves, any electrons' heat and a film's interfaces are left out.", "known_error": "It usually reads low, and it failed its check on films. For about 55 bulk oxide glasses at room temperature, it gave a median 0.8 of the measured value, and 0.65 to 1.1 for eight in ten. About a quarter of those were measured as diffusivities, which we multiplied by our own heat capacities. For 19 oxide and nitride films the median was 0.8 too, but that range was 0.5 to 1.6, and it predicted the changes between one laboratory's films no better than assuming none. In–Zn and In–Ga–Zn oxides read 0.45 to 0.75, and no oxide of Hf or Zr could be checked. Other temperatures are nearly unchecked, and the cold values can be much lower still, as Si₃N₄'s was at 100 K.", "at_300_k_w_per_m_k": 0.728, "along_x_y_and_z_at_300_k_w_per_m_k": [0.741, 0.769, 0.674], "by_temperature_w_per_m_k": {"100 K": 0.423, "150 K": 0.545, "200 K": 0.629, "250 K": 0.688, "300 K": 0.728, "400 K": 0.778, "500 K": 0.805, "600 K": 0.821}}, "dielectric_response": {"method": "Perturbation theory in r²SCAN+rVV10 by our DFT code, on a shifted 2×2×2 mesh, with the ions' part from the harmonic modes at Γ. One soft mode can dominate that part in a cell.", "known_error": "These weren't themselves checked against measurements. In 356 oxide cells both constants were a median 2% above those of a method in VASP, whose static constant erred by about 25% against measured oxides. That one was 1.6 to 1.8 times too high for five of nine films with much La or Zr, and only 0.4 to 0.6 of the four highest measured constants, those of Nb₂O₅, SrTa₂O₆, LaLuO₃ and a bismuth borate.", "electronic_dielectric_constant": 4.42, "static_dielectric_constant": 17.5, "mean_born_charges_e": {"In": 3.32, "O": -2.16, "W": 6.08, "Zn": 2.18}}, "run_times": ["r²SCAN+rVV10 relaxation, perturbation theory with a field and Allen–Feldman sums in our DFT code (98 atoms): 545 s on 16 vCPUs (AMD EPYC)."]}